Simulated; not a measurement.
{"formula": "Mg2RuO4", "space_group": "P4_122", "property": "electric field gradients and quadrupole couplings", "method": {"name": "r²SCAN", "program": "dft", "known_error": "In our tests on 74 crystals, none a known magnet or with a U, 83 quadrupole couplings lay typically 10% from the measured ones, but small ones can be far off, and in four salts with nearly degenerate d orbitals Fe's Mössbauer splittings were mostly 1.6 to 3 times too large."}, "notes": ["The gradients are for atoms at rest. Vzz is the tensor's principal value of largest size. A coupling is the size of eQVzz/h, for the isotope's tabulated quadrupole moment Q (Stone, IAEA, INDC(NDS)-0833, 2021). A site's number counts its element's sites in the structure's order.", "The gradients are those of the magnetic state, whose order, uneven filling of the orbitals or slight distortion can give a site a gradient or an asymmetry that the structure's symmetry forbids. Where it makes a site's atoms differ, the largest is given. An NQR line leaves out the hyperfine field of that order, which would split it.", "The remaining notes are on the crystal's structure and ground state.", "r²SCAN can choose the wrong magnetic order, or give one to a crystal that really has none."], "caution": "Some of these results are doubtful; see the notes after them.", "structure": {"cell": {"a": 6.005, "c": 8.397}, "sites": [["Mg", "4a", 0, 0.2553, 0], ["Mg", "4c", 0.2376, 0.2376, 0.375], ["Ru", "4b", 0.5, 0.2622, 0], ["O", "8d", 0.0352, 0.2616, 0.7547], ["O", "8d", 0.2538, 0.4932, 0.993]], "relaxed_in": "r²SCAN", "starting_structure": "a calculated one from the Alexandria database"}, "values": {"sites": {"Mg1": {"Vzz_1e21_V_per_m2": -0.57, "asymmetry": 0.38, "Vzz_axis": "at 58° to its shortest bond (to O)", "isotope": "25Mg", "quadrupole_coupling_size_MHz": 2.74, "highest_NQR_line_MHz": 0.799}, "Mg2": {"Vzz_1e21_V_per_m2": -0.75, "asymmetry": 0.82, "Vzz_axis": "at 74° to its shortest bond (to O)", "isotope": "25Mg", "quadrupole_coupling_size_MHz": 3.63, "highest_NQR_line_MHz": 0.99}, "Ru": {"Vzz_1e21_V_per_m2": -5.17, "asymmetry": 0.23, "isotope": "101Ru", "quadrupole_coupling_size_MHz": 57.5, "highest_NQR_line_MHz": 17.1}, "O1": {"Vzz_1e21_V_per_m2": 7.14, "asymmetry": 0.15, "isotope": "17O", "quadrupole_coupling_size_MHz": 4.42, "highest_NQR_line_MHz": 1.32}, "O2": {"Vzz_1e21_V_per_m2": -5.93, "asymmetry": 0.5, "isotope": "17O", "quadrupole_coupling_size_MHz": 3.67, "highest_NQR_line_MHz": 1.05}}}, "ground_state": {"method": "r²SCAN", "program": "dft", "energy_above_hull_meV_per_atom": 35, "magnetic_order": "antiferromagnetic"}, "notes_on_the_results": {"notes": ["Where the asymmetry is near 1, Vzz's sign and axis say little.", "The remaining notes are on the crystal's structure and ground state.", "Without a U, the gap in r²SCAN of a compound with moments on an open d shell can be several times too narrow.", "The ground state leaves out spin–orbit coupling, which is strong on Ru, and can change or remove the moments, and with them the order and any gap."]}, "run_times": {"this_property": ["r²SCAN single point with electric field gradients (56 atoms, 90 k-points, spin-polarised): 1.7 min on 16 vCPUs (AMD EPYC)."]}}